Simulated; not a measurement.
{"material": "amorphous Si₆₁H₃₉ at 1.882 g/cm³", "family": "covalent amorphous films", "design": {"base": "Si", "second": "H", "second_percent": 39, "third": null, "third_percent": 0, "fourth": null, "fourth_percent": 0, "packing": 89}, "nominal_atomic_percent": {"H": 39.0, "Si": 61.0}, "method": "One cell of this glass, which learned potentials quenched from the melt and DFT then relaxed. One cell's values scatter about the glass's. Springs hindered gas molecules from forming while it was hot, and where there is Si they also hinder any O from bonding to C or H. The density is an input. So fast a quench leaves far more dangling bonds than a real film has, and the composition may really crystallise or unmix. VASP then calculated the cells in r²SCAN+rVV10 at one k-point, without spin. A cell counts as relaxed if no force is over 0.15 eV/Å. A learned potential proposes how the ions follow a strain or a field, and directions in which it slides are pinned. That can leave one cell's modulus a fifth too high. The moduli are Voigt's averages, an upper bound. Neighbours are counted within 0.4 Å of the sum of their covalent radii but not across four-membered rings, and their means are over the atoms other than hydrogen. The mean bond length averages each kind of bond's median, and leaves out bonds to hydrogen. The formation energy is from the elements' crystals and molecules, whose runs had their own cutoff and k-meshes, with no correction. The electrons' responses are plain r²SCAN's. The spectrum is of independent electrons on a finer mesh, with the empty bands raised by HSE06's shift. The index is at 633 nm, from ε∞ in a finite field, with that spectrum's dispersion. A defect's absorption can pull a cell's index below √ε∞.", "check_against_measurements": {"summary": "Against measurements on deposited films, at their measured densities, this method's mean error, and its root-mean-square error in a change, were: Young's modulus 15% high and 31% (9 cases, and 4 with no value); index 31% high and 76% (10 cases, and 7 with no value); dielectric constant κ 4% low and 23% (13 cases, and 1 with no value). Over amorphous materials of all sorts, they were 1% high and 2% for 50 bond lengths, and 1% high and 13% for 53 coordination numbers. The index did no better than predicting no change. No formation energy or thermal conductivity was compared.", "properties": {"Young's modulus": {"bar": "missed, with an error in a change of 31%, against a bar of 22% and 143% for predicting no change", "least_change_taken_as_resolved": "37%"}, "dielectric constant κ": {"bar": "missed, with an error in a change of 23%, against a bar of 15% and 40% for predicting no change", "least_change_taken_as_resolved": "27%"}, "mean bond length": {"bar": "missed, with an error in a change of 2.7% among films, against a bar of 2% and 22% for predicting no change", "least_change_taken_as_resolved": "4%"}, "mean coordination number": {"bar": "missed, with an error in a change of 13% (15% among films), against a bar of 10% and 69% for predicting no change", "least_change_taken_as_resolved": "17%"}}, "failed": {"refractive index": "an error in a change of 76%, against a bar of 3.5% and 18% for predicting no change"}}, "atoms_in_the_cell": {"H": 54, "Si": 85}, "density_g_per_cm3": 1.882, "youngs_modulus_gpa": 58.187, "mean_coordination": 3.953, "mean_bond_length_angstrom": 2.346, "formation_energy_ev_per_atom": 0.2, "pressure_gpa": 0.656, "bulk_modulus_gpa": 38.827, "shear_modulus_gpa": 23.271, "hse06_gap_between_levels_at_gamma_ev": 0.171, "failures": ["It gave no response to a field. Its gap in r²SCAN is under 0.25 eV, which is too narrow for a finite field."], "structure_from_the_learned_potential": {"cubic_cell_side_angstrom": 12.915, "positions_angstrom": {"H": [[11.705, 10.791, 9.93], [10.597, 12.522, 1.439], [12.355, 11.108, 4.544], [5.932, 5.709, 1.423], [3.585, 1.818, 2.634], [0.816, 6.882, 6.258], [1.618, 1.084, 5.587], [9.757, 9.753, 3.43], [0.457, 3.164, 10.737], [4.977, 0.274, 1.698], [11.236, 1.116, 3.163], [8.117, 5.567, 4.507], [6.879, 2.976, 4.383], [0.001, 8.894, 8.476], [9.748, 10.123, 5.971], [3.63, 11.869, 8.662], [7.826, 10.294, 4.09], [1.914, 6.465, 8.372], [1.027, 0.298, 2.952], [4.842, 3.679, 1.775], [2.53, 10.061, 8.856], [0.966, 9.949, 10.181], [9.053, 10.761, 1.813], [12.44, 1.623, 11.759], [1.361, 11.675, 4.863], [11.594, 8.461, 3.981], [8.15, 4.202, 2.959], [10.678, 1.951, 1.155], [8.226, 9.91, 11.647], [1.096, 7.255, 4.554], [11.603, 4.975, 12.849], [10.694, 8.533, 7.682], [9.331, 3.521, 4.016], [10.774, 11.346, 12.076], [2.702, 4.432, 10.593], [12.315, 0.712, 1.287], [2.636, 2.867, 4.549], [5.753, 4.935, 3.648], [2.189, 4.381, 7.529], [10.189, 11.098, 8.103], [8.963, 12.905, 9.073], [4.998, 0.695, 12.251], [7.72, 1.49, 3.428], [9.087, 7.57, 3.807], [12.861, 6.825, 2.724], [7.241, 9.131, 5.596], [1.362, 12.502, 8.503], [0.446, 10.932, 6.765], [9.642, 7.619, 10.584], [8.697, 9.226, 9.068], [3.082, 12.227, 1.923], [0.951, 4.329, 3.832], [3.406, 4.748, 3.403], [7.046, 7.877, 3.36]], "Si": [[10.477, 3.473, 4.955], [7.164, 10.958, 11.702], [7.118, 6.402, 9.548], [0.754, 4.376, 7.932], [10.766, 4.659, 9.958], [11.069, 5.71, 5.165], [12.841, 2.209, 7.752], [5.592, 9.414, 9.384], [10.904, 9.067, 2.808], [12.028, 2.133, 3.897], [10.285, 11.336, 6.646], [3.134, 7.05, 8.988], [6.51, 1.799, 8.336], [5.237, 10.148, 12.747], [3.307, 10.994, 2.724], [9.535, 2.367, 6.715], [7.677, 3.571, 7.33], [8.298, 0.17, 3.792], [7.115, 12.575, 7.559], [2.787, 2.404, 0.149], [1.039, 5.899, 12.063], [7.734, 12.778, 0.082], [8.446, 4.544, 9.289], [10.758, 2.444, 8.703], [2.921, 5.672, 2.339], [12.149, 7.379, 12.54], [0.495, 9.273, 0.21], [0.14, 1.081, 5.719], [11.72, 5.871, 2.881], [4.827, 6.707, 1.505], [1.969, 0.15, 12.82], [2.213, 7.506, 3.629], [5.632, 8.214, 3.055], [11.837, 7.878, 8.369], [9.626, 2.703, 0.419], [8.611, 5.962, 0.264], [8.924, 0.196, 6.104], [1.616, 4.305, 0.896], [5.436, 6.686, 6.292], [4.835, 7.814, 12.357], [3.401, 1.683, 9.452], [12.429, 11.709, 5.909], [0.09, 3.909, 2.675], [3.583, 9.21, 8.259], [5.453, 10.355, 2.213], [3.387, 11.392, 11.813], [8.963, 6.685, 5.003], [4.001, 9.975, 6.111], [5.722, 4.116, 11.675], [0.483, 12.694, 1.667], [12.59, 6.196, 6.898], [4.39, 2.13, 7.418], [11.417, 11.909, 10.859], [1.216, 0.914, 9.177], [5.744, 0.923, 0.611], [0.284, 4.553, 10.231], [5.488, 4.227, 6.731], [6.797, 11.347, 3.873], [5.086, 5.898, 8.434], [10.309, 4.578, 12.221], [7.222, 2.83, 10.394], [11.03, 7.088, 10.424], [5.686, 11.67, 5.91], [2.751, 7.452, 11.262], [12.613, 10.495, 1.992], [7.53, 8.433, 8.584], [5.589, 3.702, 4.438], [3.862, 2.201, 4.047], [6.41, 11.542, 9.575], [9.988, 0.615, 9.976], [0.275, 0.439, 11.246], [8.029, 4.025, 1.501], [4.275, 12.459, 9.873], [7.454, 7.866, 6.344], [4.186, 8.012, 4.854], [2.837, 11.601, 4.942], [10.471, 7.166, 1.324], [1.858, 9.668, 11.335], [5.93, 3.215, 0.883], [9.196, 12.233, 1.805], [4.145, 0.519, 5.628], [1.728, 9.326, 2.24], [8.65, 1.476, 11.657], [3.586, 3.317, 11.082], [6.618, 6.349, 11.778]]}}, "structure_relaxed_by_dft": {"cubic_cell_side_angstrom": 12.915, "positions_angstrom": {"H": [[11.644, 10.755, 9.906], [10.57, 12.629, 1.401], [12.333, 11.186, 4.486], [5.949, 5.734, 1.402], [3.622, 2.069, 2.699], [0.854, 6.884, 6.253], [1.641, 1.089, 5.629], [9.681, 9.653, 3.425], [0.484, 3.136, 10.736], [4.956, 0.299, 1.736], [11.264, 1.093, 3.16], [8.158, 5.054, 5.699], [6.953, 3.256, 4.486], [0.129, 8.827, 8.455], [9.727, 10.103, 5.952], [3.642, 11.883, 8.61], [7.887, 10.334, 4.015], [1.931, 6.468, 8.302], [0.995, 0.318, 2.924], [4.909, 3.721, 1.887], [2.644, 10.079, 8.93], [0.952, 9.967, 10.133], [9.078, 10.825, 1.864], [12.355, 1.597, 11.715], [1.381, 11.785, 4.811], [11.602, 8.449, 4.0], [8.118, 4.248, 2.953], [10.68, 2.015, 1.217], [8.241, 9.897, 11.657], [1.069, 7.25, 4.542], [11.63, 4.975, 12.851], [10.793, 8.605, 7.648], [9.409, 3.529, 3.942], [10.715, 11.31, 12.077], [2.672, 4.421, 10.607], [12.278, 0.703, 1.21], [2.716, 2.966, 4.751], [5.726, 5.149, 3.679], [2.203, 4.327, 7.53], [10.154, 11.128, 8.088], [8.909, 12.887, 9.111], [4.992, 0.677, 12.227], [7.616, 1.563, 3.447], [8.491, 6.372, 3.735], [12.883, 6.82, 2.687], [7.434, 9.148, 5.416], [1.352, 12.473, 8.482], [0.461, 10.909, 6.687], [9.665, 7.772, 10.578], [8.777, 9.229, 8.944], [3.052, 12.23, 1.903], [0.929, 4.374, 3.841], [3.395, 4.756, 3.421], [7.062, 7.929, 3.34]], "Si": [[10.528, 3.45, 4.922], [7.176, 10.947, 11.711], [7.152, 6.443, 9.523], [0.764, 4.369, 7.933], [10.762, 4.715, 9.973], [11.105, 5.702, 5.132], [12.828, 2.207, 7.748], [5.673, 9.392, 9.231], [10.897, 9.053, 2.824], [12.078, 2.12, 3.863], [10.274, 11.321, 6.621], [3.144, 7.044, 8.939], [6.514, 1.734, 8.4], [5.221, 10.142, 12.726], [3.3, 11.007, 2.71], [9.54, 2.347, 6.679], [7.672, 3.493, 7.371], [8.244, 0.249, 3.762], [7.125, 12.55, 7.544], [2.91, 2.369, 0.234], [1.026, 5.875, 12.038], [7.685, 12.793, 0.101], [8.462, 4.532, 9.295], [10.734, 2.408, 8.691], [2.918, 5.653, 2.325], [12.159, 7.364, 12.527], [0.484, 9.274, 0.171], [0.156, 1.086, 5.716], [11.727, 5.873, 2.846], [4.819, 6.708, 1.502], [1.943, 0.169, 12.784], [2.166, 7.494, 3.588], [5.643, 8.239, 3.02], [11.891, 7.886, 8.359], [9.64, 2.745, 0.442], [8.606, 5.987, 0.255], [8.918, 0.188, 6.052], [1.629, 4.277, 0.868], [5.452, 6.829, 6.248], [4.802, 7.807, 12.361], [3.357, 1.652, 9.501], [12.421, 11.724, 5.882], [0.103, 3.918, 2.656], [3.602, 9.202, 8.222], [5.444, 10.382, 2.182], [3.36, 11.388, 11.799], [8.855, 6.294, 5.183], [3.983, 10.012, 6.086], [5.701, 4.149, 11.687], [0.454, 12.704, 1.634], [12.615, 6.191, 6.882], [4.386, 2.014, 7.478], [11.373, 11.866, 10.857], [1.177, 0.879, 9.172], [5.682, 0.951, 0.614], [0.261, 4.516, 10.222], [5.43, 4.108, 6.926], [6.815, 11.357, 3.826], [5.134, 5.952, 8.361], [10.32, 4.604, 12.218], [7.214, 2.836, 10.431], [11.014, 7.138, 10.414], [5.705, 11.655, 5.868], [2.739, 7.437, 11.224], [12.592, 10.496, 1.953], [7.625, 8.421, 8.455], [5.641, 3.95, 4.547], [3.944, 2.384, 4.13], [6.416, 11.543, 9.586], [9.958, 0.6, 9.986], [0.221, 0.413, 11.232], [8.011, 4.056, 1.494], [4.256, 12.435, 9.862], [7.55, 7.906, 6.211], [4.146, 8.057, 4.783], [2.85, 11.679, 4.922], [10.472, 7.185, 1.315], [1.841, 9.664, 11.286], [5.905, 3.24, 0.897], [9.186, 12.304, 1.804], [4.225, 0.566, 5.573], [1.715, 9.338, 2.214], [8.651, 1.484, 11.693], [3.556, 3.308, 11.111], [6.615, 6.394, 11.756]]}}, "run_times": ["melt and quenches on learned NEPs in LAMMPS, and an anneal on PET-MAD-S 1.6, 6 runs (138 to 139 atoms): 3,410 to 5,213 s each on 4 vCPUs (AMD EPYC, Intel Xeon).", "r²SCAN+rVV10 relaxation in VASP, 6 runs (138 to 139 atoms): 374 to 914 s each on 16 vCPUs (AMD EPYC, Intel Xeon).", "r²SCAN response to a field in VASP, 3 runs (138 to 139 atoms): 561 to 1,516 s each on 16 vCPUs (AMD EPYC, Intel Xeon).", "r²SCAN+rVV10 force constants in VASP, 3 runs (138 to 139 atoms): 618 to 719 s each on 16 vCPUs (AMD EPYC).", "r²SCAN+rVV10 elastic constants in VASP, 6 runs (138 to 139 atoms): 786 to 1,465 s each on 16 vCPUs (AMD EPYC, Intel Xeon).", "HSE06 levels in VASP, 4 runs (138 to 139 atoms): 72 to 414 s each on 16 vCPUs (AMD EPYC, Intel Xeon).", "r²SCAN optical spectrum in VASP, 4 runs (138 to 139 atoms): 305 to 407 s each on 16 vCPUs (AMD EPYC, Intel Xeon).", "r²SCAN response to a field in VASP, with no result: 60 s on 16 vCPUs (AMD EPYC)."]}